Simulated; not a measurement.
{"formula": "Y2NiRuO6", "space_group": "P2_1/c", "property": "band gap", "method": {"name": "HSE06, without phonons or spin–orbit coupling", "program": "dft", "known_error": "In our tests on 44 magnetic insulators of 3d metals, HSE06 missed the measured gap, mostly an edge of absorption, by 0.7 eV on average, and was usually too wide."}, "notes": ["The least direct gap is taken within one spin.", "HSE06's band edges were sought on its k-mesh, at points where the ground state's bands lie at or near their edges, and where its own levels pointed to a narrower gap. So a place that symmetry doesn't fix is usually taken from those bands, and is only rough.", "An atomic sphere holds only a third to three quarters of a 4d or 5d ion's spin.", "Coordinates of k are in the reciprocal axes of the conventional cell.", "The remaining notes are on the crystal's structure and ground state.", "r²SCAN+U can choose the wrong magnetic order, or give one to a crystal that really has none."], "caution": "Some of these results are doubtful; see the notes after them.", "values": {"band_gap_eV": 1.83, "gap_type": "indirect", "valence_top_at": "zone-boundary point k = (0.5, 0.5, −1)", "conduction_bottom_at": "zone-boundary point k = (0.5, 0, −1)", "least_direct_gap_eV": 1.89, "least_direct_gap_at": "near k = (0.5, 0.45, −1)", "sizes_of_the_largest_moments_within_atomic_spheres_μB": {"Ni": 1.67, "Ru": 1.13}}, "structure": {"cell": {"a": 5.251, "b": 5.737, "c": 9.182, "beta": 125.24}, "sites": [["Y", "4e", 0.2216, 0.0795, 0.7495], ["Ni", "2a", 0, 0, 0], ["Ru", "2d", 0.5, 0, 0.5], ["O", "4e", 0.1286, 0.1899, 0.443], ["O", "4e", 0.2591, 0.6949, 0.4392], ["O", "4e", 0.3779, 0.0429, 0.2562]], "relaxed_in": "r²SCAN+U (U = 2.4 eV on Ni)", "starting_structure": "a calculated one from the Materials Project"}, "ground_state": {"method": "r²SCAN+U", "program": "dft", "energy_above_hull_meV_per_atom": 12, "band_gap_eV": 0.41, "magnetic_order": "ferrimagnetic"}, "notes_on_the_results": {"notes": ["Both edges belong to the spin of the positive moments.", "HSE06 can hold up moments and open a false gap in a compound of a 4d or 5d metal that is really a metal, as many ruthenates and molybdates are.", "The remaining notes are on the crystal's structure and ground state.", "The ground state leaves out spin–orbit coupling, which is strong on Ru, and can change or remove the moments, and with them the order and any gap."]}, "run_times": {"this_property": ["HSE06 single point with band energies (20 atoms, 36 k-points, bands at 10 k-points, spin-polarised): 78 s on 16 vCPUs (AMD EPYC)."]}}